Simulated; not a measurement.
{"formula": "Cu(NO3)2", "space_group": "P-1", "property": "band gap and magnetic moments under pressure", "method": {"name": "r²SCAN+rVV10, from cells of slightly less and more volume with the shape and atoms relaxed, at 0 K", "program": "dft", "known_error": "In our tests of r²SCAN on nine mostly stiff crystals without moments, the gap's dE/d ln V was on average 1.0 eV from the measured one and its dE/dP 7 meV per GPa, though a soft crystal's error per GPa can be many times that, and those tests say nothing of a magnet's slopes."}, "notes": ["Its molecules, chains or layers are only weakly bound to one another, so the modulus, and any slope per GPa, is rough.", "The remaining notes are on the crystal's structure and ground state.", "Without a U, the gap in r²SCAN+rVV10 of a compound with moments on an open d shell can be several times too narrow.", "r²SCAN+rVV10 can choose the wrong magnetic order, or give one to a crystal that really has none."], "caution": "The crystal's structure or ground state is in some doubt; see the notes after the results.", "structure": {"cell": {"a": 4.523, "b": 4.753, "c": 4.955, "alpha": 93.61, "beta": 90.5, "gamma": 117.87}, "sites": [["Cu", "1a", 0, 0, 0], ["N", "2i", 0.3404, 0.6728, 0.7631], ["O", "2i", 0.0661, 0.6841, 0.7661], ["O", "2i", 0.3398, 0.4144, 0.7466], ["O", "2i", 0.3901, 0.066, 0.2283]], "relaxed_in": "r²SCAN+rVV10", "starting_structure": "a calculated one from the Alexandria database"}, "values": {"gap_slope_with_pressure_meV_per_GPa": -50.2, "gap_slope_with_log_volume_eV": 1.65, "least_direct_gap_slope_with_log_volume_eV": 1.43, "log_moment_slope_with_log_volume": 0.03, "hydrostatic_bulk_modulus_GPa": 32.8}, "ground_state": {"method": "r²SCAN+rVV10", "program": "dft", "energy_above_hull_meV_per_atom": 7, "band_gap_eV": 0.94, "magnetic_order": "ferromagnetic", "kind_of_order_is_decided_in_this_method": false}, "notes_on_the_results": {"notes": ["With 2% less and more volume (steps of 0.02 in ln V), and the shape and atoms relaxed, in the same magnetic order, the pressure changes by +0.72 and −0.59 GPa, which is a bulk modulus of 32.8 GPa. Each 1% of volume changes a by 0.09%, b by 0.28% and c by 0.61%, and the angles too.", "The r²SCAN+rVV10 gap changes by −33 meV when squeezed and by +33 meV when stretched, so dE/d ln V is 1.65 eV and dE/dP is −50.2 meV per GPa.", "The least direct gap changes by −28 meV when squeezed and by +29 meV when stretched, so its dE/d ln V is 1.43 eV and its dE/dP is −43.5 meV per GPa.", "The integral of the spin density's size, which is 0.12 μB per atom, changes by −0.07% when squeezed and by +0.07% when stretched, so d ln m/d ln V is 0.03. The net moment doesn't change.", "The remaining notes are on the crystal's structure and ground state.", "The crystal lies 7 meV per atom above another structure of this formula, one from the Materials Project in space group Pmn2_1.", "The magnetic order is undecided, since the lowest states are too close to rank with confidence."]}, "run_times": {"this_property": ["r²SCAN+rVV10 relaxation in a fixed cell, 9 runs (9 atoms, 448 k-points, spin-polarised): from 14 s (1 step) to 57 s (5 steps) on 16 vCPUs, summing to 4.6 min.", "r²SCAN+rVV10 single point with band energies, 3 runs (9 atoms, 448 k-points, spin-polarised): from 9 s (bands at 145 k-points) to 15 s (bands at 157 k-points) on 16 vCPUs, summing to 35 s.", "Together these used 82 vCPU-minutes."]}}